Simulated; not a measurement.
{"formula": "SrHgF6", "space_group": "R-3m", "property": "band gap", "method": {"name": "HSE06, without phonons or spin–orbit coupling, but for the values that name the coupling", "program": "dft", "known_error": "We have no test on such magnets, and in our tests on 44 magnetic insulators of 3d metals HSE06 missed the measured gap by 0.7 eV on average."}, "notes": ["Whether the gap is direct is judged in the zone of the magnetic cell, which is 4 times as large as the crystal's primitive cell and folds its bands.", "That is with the moments along c, and is only an estimate, since a magnet's band edges may be other states in the two methods.", "The remaining notes are on the crystal's structure and ground state.", "r²SCAN can choose the wrong magnetic order, or give one to a crystal that really has none."], "values": {"band_gap_eV": 2.3, "gap_type": "indirect", "least_direct_gap_eV": 2.35, "band_gap_with_spin_orbit_eV": 2.25, "sizes_of_the_largest_moments_within_atomic_spheres_μB": {"Hg": 0.57, "F": 0.22}}, "structure": {"cell": {"a": 7.335, "c": 7.259}, "sites": [["Sr", "3a", 0, 0, 0], ["Hg", "3b", 0, 0, 0.5], ["F", "18h", 0.1213, 0.8787, 0.6915]], "relaxed_in": "r²SCAN", "starting_structure": "a calculated one from the Alexandria database"}, "ground_state": {"method": "r²SCAN", "program": "dft", "energy_above_hull_meV_per_atom": 55, "band_gap_eV": 1.02, "band_gap_with_spin_orbit_eV": 0.96, "magnetic_order": "antiferromagnetic"}, "notes_on_the_results": {"notes": ["The gap with spin–orbit coupling is HSE06's, less the 0.05 eV that the coupling takes from the gap in r²SCAN on this structure."]}, "run_times": {"this_property": ["HSE06 single point with band energies (32 atoms, 25 k-points, bands at 3 k-points, spin-polarised): 90 s on 32 vCPUs (Intel Xeon)."]}}